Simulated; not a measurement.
{"formula": "MgRhSi", "space_group": "Pnma", "property": "relaxed structure and formation energy", "method": {"name": "r²SCAN", "program": "dft", "known_error": "On alloys and other crystals with few anions or none in our tests, it missed measured formation enthalpies by 0.05 eV per atom and volumes by 1.5% on average. Its competing phases and elements may have used any of our builds. Put on one zero, their energies agreed within 0.13 meV per atom in nine of ten, but about one magnetic run in fifty ended in another state."}, "notes": ["A learned potential took the relaxation's first steps, and DFT finished it. No distortion of lower symmetry was looked for, except any that an order of spins or orbitals brings, so the crystal may be unstable against one.", "The hull is built from a list of measured and predicted phases of these elements, in the same method. Most of those were relaxed by a learned potential and then loosely by DFT, which in a few left the potential's cell as it was.", "In our tests the cohesive energies of 22 transition metals missed by 0.4 eV per atom on average, and a compound carries its elements' errors in proportion.", "The states at the Fermi level are averaged over about 0.1 eV.", "The formation energy is relative to hcp Mg, fcc Rh and diamond Si.", "Our list of phases has no other structure of this formula, so none was compared."], "structure": {"cell": {"a": 6.574, "b": 4.004, "c": 6.98}, "sites": [["Mg", "4c", 0.0083, 0.25, 0.1738], ["Rh", "4c", 0.1553, 0.25, 0.5521], ["Si", "4c", 0.2951, 0.25, 0.8735]], "relaxed_in": "r²SCAN", "before_relaxation": {"source": "a calculated one from the Open Quantum Materials Database", "space_group": "Pnma", "cell": {"a": 6.591, "b": 4.031, "c": 7.049}, "sites": [["Mg", "4c", 0.0097, 0.25, 0.173], ["Rh", "4c", 0.1562, 0.25, 0.5519], ["Si", "4c", 0.2941, 0.25, 0.8726]]}}, "values": {"formation_energy_eV_per_atom": -0.745, "energy_above_hull_meV_per_atom": 0, "cohesive_energy_eV_per_atom": 4.69, "band_gap_eV": 0.0, "states_at_fermi_level_per_eV_per_atom": 0.37, "unenhanced_sommerfeld_coefficient_mJ_per_K2_per_mol_of_atoms": 0.86, "density_g_per_cm3": 5.62, "volume_Å3_per_atom": 15.31, "magnetic_order": "none", "dimensions_of_bonding": 3, "is_polar": false, "nearest_neighbours_Å": {"Rh–Si": 2.38, "Mg–Si": 2.76}, "neighbours": {"Mg": "5 Si (2 at 2.76, 1 at 2.82 and 2 at 2.84 Å), 6 Rh (2 at 2.81, 2 at 2.97 and 2 at 3.10 Å) and 2 Mg at 3.15 Å", "Rh": "4 Si (2 at 2.38 and 2 at 2.42 Å), 6 Mg (2 at 2.81, 2 at 2.97 and 2 at 3.10 Å) and 2 Rh at 2.95 Å", "Si": "4 Rh (2 at 2.38 and 2 at 2.42 Å) and 5 Mg (2 at 2.76, 1 at 2.82 and 2 at 2.84 Å)"}, "shortest_distances_of_other_pairs_Å": {"Si–Si": 3.71}, "lowest_mixture_of_other_formulas": [{"formula": "MgRh2Si2", "space_group": "I4/mmm", "share_of_atoms": 0.556, "formation_energy_eV_per_atom": -0.753, "structure_is_by_analogy": true}, {"formula": "Mg2RhSi", "space_group": "P6_3/mmc", "share_of_atoms": 0.444, "formation_energy_eV_per_atom": -0.585, "structure_is_from": "OQMD"}], "energy_above_that_mixture_meV_per_atom": -67}, "notes_on_the_results": {"notes": ["The relaxed crystal is itself among the listed phases, one from OQMD.", "No lower state came from starting with parallel spins."]}, "run_times": {"relaxation_and_ground_state": ["The learned potential PET-MAD, first guess at the structure, which DFT may not use (12 atoms): 9 s on 4 vCPUs (AMD EPYC).", "r²SCAN single point, 4 runs (12 atoms): from 7 s (168 k-points, light settings) to 12 s (168 k-points, spin-polarised, light settings) on 4 vCPUs (AMD EPYC), summing to 41 s.", "r²SCAN single point (12 atoms, 504 k-points): 9 s on 16 vCPUs (AMD EPYC).", "r²SCAN relaxation (12 atoms, 224 k-points, 6 steps): 13 s on 16 vCPUs (AMD EPYC).", "r²SCAN single point with band energies (12 atoms, 224 k-points, bands at 224 k-points): 9 s on 16 vCPUs (AMD EPYC).", "Together these used 12 vCPU-minutes."]}}